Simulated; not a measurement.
{"formula": "Ni5Al3", "space_group": "Pbam", "property": "optical response and colour of a metal", "method": {"name": "r²SCAN", "program": "dft", "known_error": "In our tests on 21 metals, its reflectance near 633 nm missed the measured one by 4 percentage points in the median, but by 19 to 28 in copper, TiN and AuAl₂, and in an earlier test by 38 in VN."}, "notes": ["The spectrum is that of independent particles, without local fields or spin–orbit coupling. The free electrons' damping isn't calculated, but taken as 0.1 eV. The transitions between bands are smeared by 0.1 eV, and their lifetimes, which would smooth peaks and dips, are left out.", "A reflectance is a flat surface's at normal incidence, and the colour is that of its mirror reflection in daylight. They and ε are means over polarisations. The film is free-standing and has that mean ε, and the sunlight is AM1.5G. The sphere is far smaller than the wavelength, and a value for a range is a mean over photon energy.", "The lowest plasmon is taken as the first energy at which ε₁ rises through zero with an ε₂ under 2, or under 5 if that zero is sharp. The strongest peak of energy loss can lie far higher. Over 8 eV ε₁ often grazes zero, so the plasmon can be many eV wide, and another zero could have counted. Its energy hasn't been tested against measurement."], "structure": {"cell": {"a": 4.945, "b": 9.795, "c": 3.746}, "sites": [["Ni", "2a", 0, 0, 0], ["Ni", "4g", 0.0686, 0.2531, 0], ["Ni", "4h", 0.1975, 0.6122, 0.5], ["Al", "2c", 0, 0.5, 0], ["Al", "4h", 0.1844, 0.8608, 0.5]], "relaxed_in": "r²SCAN", "starting_structure": "a guess, made by putting other elements into another crystal's structure, and relaxing or resizing it with learned potentials"}, "values": {"unscreened_plasma_energy_of_free_electrons_eV": 3.26, "least_unscreened_plasma_energy_over_polarisations_eV": 2.93, "polarisation_of_plasmon_and_onset": "along b", "lowest_plasmon_eV": 18.91, "interband_onset_eV": null, "reflectance_percent": {"450 nm": 48, "550 nm": 59, "633 nm": 61, "650 nm": 62}, "permittivity_at_633_nm": {"ε1": -6.6, "ε2": 18}, "interband_ε2": {"0.5 eV": 67, "0.75 eV": 72, "1 eV": 49, "1.25 eV": 39, "1.5 eV": 26, "2 eV": 18, "3 eV": 7.5, "5 eV": 11}, "plasmonic_quality_−ε1/ε2_at_633_nm": 0.36, "colour_CIELAB": {"L*": 81, "a*": -1, "b*": 10, "C*": 10}, "sunlight_absorbed_by_an_opaque_piece_percent": 38, "daylight_through_a_10_nm_film_percent": 29, "width_of_hyperbolic_range_eV": 0.0, "absorption_of_a_small_sphere_in_water_um2_per_um3": {"400 to 700 nm": 23, "700 to 1350 nm": 4.4}, "mean_interband_ε2_from_800_to_2500_nm": 51}, "ground_state": {"method": "r²SCAN", "program": "dft", "energy_above_hull_meV_per_atom": 0, "magnetic_order": "none"}, "notes_on_the_results": {"notes": ["The free electrons' plasma energy is 3.26 eV (2.9 along a, 3.5 along b and 3.3 along c). The plasmon is given for light polarised along b, where the crystal conducts best. That polarisation's ε₁ first rises through zero at 2.98 eV, but with an ε₂ of 7.3 that is too damped to count as a plasmon. The lowest zero that is sharp, or has little loss, is the plasmon at 18.91 eV.", "Up to 8 eV, the mean ε₂ of the transitions between bands has a local peak of 11 at 5.0 eV. For light polarised along b, the ε₂ of the transitions between bands is already over 1 at 0.3 eV, the lowest energy that is looked at, so no onset is given. A clear window, in which it stays under 1 just above the plasmon, is looked for only where the plasmon lies under 5 eV.", "At 633 nm, depending on the polarisation, it reflects 58% along a, 63% along b and 63% along c, a contrast of 5 points.", "The absorption of a small sphere of it in water has no strong, clear peak between 0.5 and 5 eV. The sphere's plasmon needs ε₁ near −3.5 and a small ε₂.", "From 2.98 eV to 3.34 eV, ε₁ is negative for one polarisation and positive for another, and that is the widest of several such stretches. But to count as hyperbolic it has to be larger in size than ε₂ in both, and no such range is 0.05 eV wide. Within that stretch it comes nearest at 3.09 eV, where ε is −1.5 + 8.1i along a, 1.0 + 8.0i along b and 1.2 + 6.9i along c."]}, "run_times": {"this_property": ["r²SCAN single point with independent-particle optics (16 atoms, 378 k-points, 189-point k-mesh for the optics, 212 bands, k·p interpolation between the k-points): 1.9 min on 16 vCPUs (Intel Xeon)."]}}